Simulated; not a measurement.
{"formula": "TaMoC", "space_group": "P3m1", "property": "relaxed structure and formation energy", "method": {"name": "r²SCAN", "program": "dft", "known_error": "On alloys and other crystals with few anions or none in our tests, it missed measured formation enthalpies by 0.05 eV per atom and volumes by 1.5% on average. Its competing phases and elements may have used any of our builds. Put on one zero, their energies agreed within 0.13 meV per atom in nine of ten, but about one magnetic run in fifty ended in another state."}, "notes": ["A learned potential took the relaxation's first steps, and DFT finished it. No distortion of lower symmetry was looked for, except any that an order of spins or orbitals brings, so the crystal may be unstable against one.", "The values with spin–orbit coupling rest on a further run, with no atom moved. All the others leave it out.", "The hull is built from a list of measured and predicted phases of these elements, in the same method. Most of those were relaxed by a learned potential and then loosely by DFT, which in a few left the potential's cell as it was.", "In our tests the cohesive energies of 22 transition metals missed by 0.4 eV per atom on average, and a compound carries its elements' errors in proportion.", "The states at the Fermi level are averaged over about 0.1 eV.", "The formation energy is relative to bcc Ta, bcc Mo and graphite."], "values": {"formation_energy_eV_per_atom": -0.41, "energy_above_hull_meV_per_atom": 58, "cohesive_energy_eV_per_atom": 7.48, "band_gap_eV": 0.0, "states_at_fermi_level_per_eV_per_atom": 0.34, "unenhanced_sommerfeld_coefficient_mJ_per_K2_per_mol_of_atoms": 0.81, "density_g_per_cm3": 12.18, "volume_Å3_per_atom": 13.13, "magnetic_order": "none", "formation_energy_with_spin_orbit_eV_per_atom": -0.412, "band_gap_with_spin_orbit_eV": 0.0, "states_at_fermi_level_with_spin_orbit_per_eV_per_atom": 0.34, "dimensions_of_bonding": 3, "is_polar": true, "nearest_neighbours_Å": {"Mo–C": 2.13, "Ta–C": 2.17}, "neighbours": {"Ta": "3 C at 2.17 Å, 6 Mo (3 at 2.96 and 3 at 2.98 Å) and 6 Ta at 3.09 Å", "Mo": "3 C at 2.13 Å, 6 Ta (3 at 2.96 and 3 at 2.98 Å) and 6 Mo at 3.09 Å", "C": "3 Mo at 2.13 Å and 3 Ta at 2.17 Å [CMo₃Ta₃ octahedron]"}, "lowest_mixture_of_other_formulas": [{"formula": "Ta4MoC4", "space_group": "I4/m", "share_of_atoms": 0.75, "formation_energy_eV_per_atom": -0.624, "structure_is_from": "Alexandria"}, {"formula": "Mo", "share_of_atoms": 0.25}], "energy_above_that_mixture_meV_per_atom": 58}, "structure": {"cell": {"a": 3.095, "c": 4.747}, "sites": [["Ta", "1a", 0, 0, 0], ["Mo", "1b", "1/3", "2/3", 0.5017], ["C", "1c", "2/3", "1/3", 0.2592]], "relaxed_in": "r²SCAN", "before_relaxation": {"source": "a calculated one from the Alexandria database", "space_group": "P3m1", "cell": {"a": 3.108, "c": 4.78}, "sites": [["Ta", "1a", 0, 0, 0], ["Mo", "1b", "1/3", "2/3", 0.5002], ["C", "1c", "2/3", "1/3", 0.2587]]}}, "notes_on_the_results": {"notes": ["Through its 3 C, Ta shares edges with 3 Mo, and corners with 6 Ta (Ta–C–Ta 91°) and 3 Mo. Through its 3 C, Mo shares edges with 3 Ta, and corners with 3 Ta and 6 Mo (Mo–C–Mo 93°).", "Another structure of this formula, one built by analogy with a form of TaMoN, in space group P4/nmm, lies 55 meV per atom below the crystal. That structure has a formation energy of −0.465 eV per atom and 12.9 Å³ per atom, and is listed with 6 atoms in its primitive cell. On its own mesh of k-points, that structure's gap is zero in r²SCAN.", "No lower state came from starting with parallel spins."]}, "run_times": {"relaxation_and_ground_state": ["The learned potential PET-MAD, first guess at the structure, which DFT may not use (3 atoms): 9 s on 4 vCPUs (AMD EPYC).", "r²SCAN single point, 4 runs (3 atoms): from 6 s (288 k-points, spin-polarised) to 9 s (972 k-points, spin-polarised, light settings) on 4 vCPUs (AMD EPYC), summing to 27 s.", "r²SCAN relaxation (3 atoms, 1,176 k-points, 6 steps): 13 s on 4 vCPUs (AMD EPYC).", "r²SCAN relaxation (3 atoms, 6,174 k-points, 5 steps): 15 s on 16 vCPUs (AMD EPYC).", "r²SCAN single point with band energies (3 atoms, 1,521 k-points, bands at 572 k-points): 11 s on 4 vCPUs (AMD EPYC).", "r²SCAN single point with density of states (3 atoms, 3,600 k-points): 15 s on 4 vCPUs (AMD EPYC).", "r²SCAN+SOC single point with density of states (3 atoms, 3,600 k-points): 14 s on 16 vCPUs (AMD EPYC).", "Together these used 13 vCPU-minutes."]}}